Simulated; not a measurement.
{"formula": "Fe2CoSi", "space_group": "P4mm", "property": "optical response and colour of a metal", "method": {"name": "r²SCAN", "program": "dft", "known_error": "In our tests on 21 metals, its reflectance near 633 nm missed the measured one by 4 percentage points in the median, but by 19 to 28 in copper, TiN and AuAl₂, and in an earlier test by 38 in VN."}, "notes": ["The spectrum is that of independent particles, without local fields or spin–orbit coupling. The free electrons' damping isn't calculated, but taken as 0.1 eV. The transitions between bands are smeared by 0.1 eV, and their lifetimes, which would smooth peaks and dips, are left out.", "A reflectance is a flat surface's at normal incidence, and the colour is that of its mirror reflection in daylight. They and ε are means over polarisations. The film is free-standing and has that mean ε, and the sunlight is AM1.5G. The sphere is far smaller than the wavelength, and a value for a range is a mean over photon energy.", "These are the figures of the magnetic order that is given, and can change much with that order. The plasma energy and colour can be far off if the moments are false.", "The lowest plasmon is taken as the first energy at which ε₁ rises through zero with an ε₂ under 2, or under 5 if that zero is sharp. The strongest peak of energy loss can lie far higher. Over 8 eV ε₁ often grazes zero, so the plasmon can be many eV wide, and another zero could have counted. Its energy hasn't been tested against measurement.", "The remaining notes are on the crystal's structure and ground state.", "r²SCAN puts the magnetic metals Cr, Fe and Co too low in energy beside many of their compounds, so one that has been made can seem unstable, most of all where that element is among its competing phases.", "r²SCAN can give a metal moments that are too large, or that the real one lacks, and can choose the wrong order."], "caution": "The crystal's structure or ground state is in some doubt; see the notes after the results.", "structure": {"cell": {"a": 2.836, "c": 5.447}, "sites": [["Fe", "1a", 0, 0, 0], ["Fe", "1b", 0.5, 0.5, 0.2536], ["Co", "1a", 0, 0, 0.5169], ["Si", "1b", 0.5, 0.5, 0.7608]], "relaxed_in": "r²SCAN", "starting_structure": "a calculated one from the Alexandria database"}, "values": {"unscreened_plasma_energy_of_free_electrons_eV": 3.52, "least_unscreened_plasma_energy_over_polarisations_eV": 0.8, "polarisation_of_plasmon_and_onset": "across c", "lowest_plasmon_eV": 19.69, "interband_onset_eV": null, "reflectance_percent": {"450 nm": 55, "550 nm": 56, "633 nm": 57, "650 nm": 58}, "permittivity_at_633_nm": {"ε1": 3.0, "ε2": 28}, "interband_ε2": {"0.5 eV": 29, "0.75 eV": 29, "1 eV": 31, "1.25 eV": 38, "1.5 eV": 28, "2 eV": 27, "3 eV": 19, "5 eV": 7.7}, "colour_CIELAB": {"L*": 79, "a*": 1, "b*": 1, "C*": 1}, "sunlight_absorbed_by_an_opaque_piece_percent": 42, "daylight_through_a_10_nm_film_percent": 18, "width_of_hyperbolic_range_eV": 0.07, "absorption_of_a_small_sphere_in_water_um2_per_um3": {"400 to 700 nm": 11, "700 to 1350 nm": 3.7}, "mean_interband_ε2_from_800_to_2500_nm": 32}, "ground_state": {"method": "r²SCAN", "program": "dft", "energy_above_hull_meV_per_atom": 102, "magnetic_order": "antiferromagnetic"}, "notes_on_the_results": {"notes": ["The free electrons' plasma energy is 3.52 eV (4.3 across c and 0.8 along c). The plasmon is given for light polarised across c, where the crystal conducts best. That polarisation's ε₁ first rises through zero at 0.69 eV, but with an ε₂ of 38 that is too damped to count as a plasmon. The lowest zero that is sharp, or has little loss, is the plasmon at 19.69 eV.", "Up to 8 eV, the mean ε₂ of the transitions between bands has local peaks of 40 at 1.2 eV and 9.2 at 7.4 eV. For light polarised across c, the ε₂ of the transitions between bands is already over 1 at 0.3 eV, the lowest energy that is looked at, so no onset is given. A clear window, in which it stays under 1 just above the plasmon, is looked for only where the plasmon lies under 5 eV.", "At 633 nm, depending on the polarisation, it reflects 59% across c and 55% along c, a contrast of 3 points by the unrounded values.", "The absorption of a small sphere of it in water has no strong, clear peak between 0.5 and 5 eV, but rises to 57 μm² per μm³ by 5 eV. The sphere's plasmon needs ε₁ near −3.5 and a small ε₂.", "From 0.3 eV, the lowest energy that is looked at, to 0.37 eV the crystal is hyperbolic: ε₁ is negative for one polarisation and positive for another, and in both larger in size than ε₂. The loss matters least at 0.30 eV, where ε is −121 + 86i across c and 46 + 23i along c. Its upper end is set by the negative ε₁, and just beyond it ε is −64 + 66i across c.", "The remaining notes are on the crystal's structure and ground state.", "Another structure of this formula, one from the Materials Project in space group F-43m, lies 89 meV per atom below the crystal."]}, "run_times": {"this_property": ["r²SCAN single point with independent-particle optics (8 atoms, 2,312 k-points, 1,156-point k-mesh for the optics, 115 bands, k·p interpolation between the k-points, spin-polarised): 81 s on 16 vCPUs (AMD EPYC)."]}}